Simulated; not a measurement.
{"formula": "AlC4N2H4Br3", "space_group": "C2/c", "property": "relaxed structure and formation energy", "method": {"name": "r²SCAN+rVV10", "program": "dft", "known_error": "On molecular and organic crystals with hydrogen in our tests, none with a Hubbard U, it put 14 formation energies 0.1 eV per atom below their measured enthalpies, and made volumes 5% too small, on average. Its competing phases and elements may have used one too. Put on one zero, their energies agreed within 0.13 meV per atom in nine of ten, but about one magnetic run in fifty ended in another state."}, "notes": ["The hull is built from a list of measured and predicted phases of these elements, in the same method. Most of those were relaxed by a learned potential and then loosely by DFT, which in a few left the potential's cell as it was.", "The formation energy leaves out zero-point energy, which matters with so much hydrogen.", "An organic compound can lie far above the hull and still keep, since its bonds change only over high barriers.", "A label such as C1 counts that element's sites, in the structure's order.", "The formation energy is relative to fcc Al, graphite, N₂ molecules, H₂ molecules and solid Br₂.", "Our list of phases has no other structure of this formula, so none was compared.", "The gap in r²SCAN+rVV10 is typically 20 to 30% too narrow, by our tests."], "values": {"formation_energy_eV_per_atom": -0.399, "energy_above_hull_meV_per_atom": 199, "cohesive_energy_eV_per_atom": 4.54, "band_gap_eV": 2.72, "gap_is_direct": false, "least_direct_gap_eV": 2.74, "density_g_per_cm3": 2.74, "volume_Å3_per_atom": 15.03, "magnetic_order": "none", "dimensions_of_bonding": 1, "is_polar": false, "nearest_neighbours_Å": {"C–H": 1.08, "C–N": 1.34, "Al–N": 2.13, "Al–Br": 2.33}, "neighbours": {"Al": "2 N at 2.13 Å and 3 Br (1 at 2.33 and 2 at 2.34 Å) [AlN₂Br₃ trigonal bipyramid]", "C1 and C2": "1 H at 1.08 Å, 1 N at 1.34 Å and 1 C at 1.38 Å (N–C–C 121 to 122°)", "N": "2 C at 1.34 Å (117° apart) and 1 Al at 2.13 Å", "H1 and H2": "1 C at 1.08 Å", "Br1 and Br2": "1 Al at 2.33 to 2.34 Å"}, "lowest_mixture_of_other_formulas": [{"formula": "Al(NH3)Br3", "space_group": "Pbca", "share_of_atoms": 0.508, "formation_energy_eV_per_atom": -0.952, "structure_is_by_analogy": true}, {"formula": "C", "share_of_atoms": 0.286}, {"formula": "NH4Br", "space_group": "P-43m", "share_of_atoms": 0.143, "formation_energy_eV_per_atom": -0.6, "structure_is_from": "the Materials Project"}, {"formula": "N2", "space_group": "P4_2/mnm", "share_of_atoms": 0.048, "formation_energy_eV_per_atom": -0.047, "structure_is_from": "the Materials Project"}, {"formula": "AlN", "space_group": "P6_3mc", "share_of_atoms": 0.016, "formation_energy_eV_per_atom": -1.678, "structure_is_from": "the Materials Project"}], "energy_above_that_mixture_meV_per_atom": 199}, "measured": ["Measured at 123 K: a = 11.232 Å, b = 6.702 Å, c = 11.837 Å and β = 104.75° (Sevastianova et al., Dalton Transactions, 2013; COD 7023180). The relaxed volume is 2.4% smaller. In the measured cell, the relaxed fractional coordinates put every atom but H within 0.06 Å of its measured place, and every H within 0.17 Å. A measured place of H is often rough, above all where it was found with X-rays, which hardly see H and put it too near the atom that it is bonded to.", "Measured: volume 15.39 Å³/atom (123 K, diffraction)."], "structure": {"cell": {"a": 11.09, "b": 6.696, "c": 11.673, "beta": 103.91}, "sites": [["Al", "4e", 0, 0.2142, 0.25], ["C", "8f", 0.1691, 0.0998, 0.4857], ["C", "8f", 0.2361, 0.384, 0.4131], ["N", "8f", 0.1548, 0.2331, 0.3981], ["H", "8f", 0.1051, 0.0245, 0.9746], ["H", "8f", 0.2258, 0.4943, 0.3438], ["Br", "4e", 0, 0.8666, 0.25], ["Br", "8f", 0.1141, 0.3655, 0.1291]], "relaxed_in": "r²SCAN+rVV10", "before_relaxation": {"source": "a measured one from the Crystallography Open Database", "space_group": "C2/c", "cell": {"a": 11.232, "b": 6.702, "c": 11.837, "beta": 104.75}, "sites": [["Al", "4e", 0, 0.2129, 0.25], ["C", "8f", 0.1724, 0.0972, 0.4841], ["C", "8f", 0.233, 0.3864, 0.4148], ["N", "8f", 0.155, 0.2319, 0.3976], ["H", "8f", 0.118, 0.0135, 0.9758], ["H", "8f", 0.2235, 0.4869, 0.3566], ["Br", "4e", 0, 0.8683, 0.25], ["Br", "8f", 0.1115, 0.3648, 0.1329]]}}, "notes_on_the_results": {"notes": ["DFT reaches this structure both by itself and after a learned potential has taken the relaxation's first steps. No distortion of lower symmetry was looked for, except any that an order of spins or orbitals brings, so the crystal may be unstable against one.", "The strongest bonds, judged by their lengths, form chains, and the shortest contact between those is H–H at 2.56 Å. Between atoms other than H it is C–Br at 3.40 Å.", "No moments survive from a start with parallel spins.", "The band gap is indirect, from a point near k = (0.02, 0.49, 0.02) to the zone-boundary point k = (0.5, 0.5, −0.5). The least direct gap lies at the zone-boundary point k = (0.5, 0.5, −0.5). Here k is in the reciprocal axes of the conventional cell."]}, "run_times": {"relaxation_and_ground_state": ["The learned potential PET-MAD, first guess at the structure, which DFT may not use (28 atoms): 12 s on 4 vCPUs (AMD EPYC).", "r²SCAN+rVV10 single point, 2 runs (28 atoms, 24 k-points, spin-polarised): 8 s each on 16 vCPUs (AMD EPYC).", "r²SCAN+rVV10 relaxation, 4 runs (28 atoms): from 10 s (18 k-points, 5 steps) to 16 s (24 k-points, 10 steps) on 16 vCPUs (AMD EPYC), summing to 51 s.", "r²SCAN+rVV10 single point with band energies, 3 runs (28 atoms, 24 k-points): from 9 s (bands at 15 k-points) to 13 s (bands at 52 k-points) on 16 vCPUs (AMD EPYC), summing to 32 s.", "Together these used 27 vCPU-minutes."]}}